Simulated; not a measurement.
{"formula": "Ba3CaP2N6", "space_group": "P-3m1", "property": "band gap under pressure", "method": {"name": "r²SCAN, from cells of slightly less and more volume with the shape and atoms relaxed, at 0 K", "program": "dft", "known_error": "In our tests of r²SCAN on nine mostly stiff crystals without moments, the gap's dE/d ln V was on average 1.0 eV from the measured one and its dE/dP 7 meV per GPa, though a soft crystal's error per GPa can be many times that."}, "caution": "Some of these results are doubtful; see the notes after them.", "structure": {"cell": {"a": 6.016, "c": 7.091}, "sites": [["Ba", "1a", 0, 0, 0], ["Ba", "2d", "1/3", "2/3", 0.2985], ["Ca", "1b", 0, 0, 0.5], ["P", "2d", "1/3", "2/3", 0.7315], ["N", "6i", 0.182, 0.818, 0.7205]], "relaxed_in": "r²SCAN", "starting_structure": "a calculated one from the Alexandria database"}, "values": {"gap_slope_with_pressure_meV_per_GPa": 35.6, "gap_slope_with_log_volume_eV": -2.41, "least_direct_gap_slope_with_log_volume_eV": -2.41, "hydrostatic_bulk_modulus_GPa": 67.8}, "ground_state": {"method": "r²SCAN", "program": "dft", "energy_above_hull_meV_per_atom": 61, "band_gap_eV": 0.93, "magnetic_order": "none"}, "notes_on_the_results": {"notes": ["With 2% less and more volume (steps of 0.02 in ln V), and the shape and atoms relaxed, the pressure changes by +1.42 and −1.29 GPa, which is a bulk modulus of 67.8 GPa. Each 1% of volume changes a by 0.19% and c by 0.61%.", "The r²SCAN gap changes by +49 meV when squeezed and by −48 meV when stretched, so dE/d ln V is −2.41 eV and dE/dP is 35.6 meV per GPa.", "The gap stays direct, so the least direct gap has nearly the same slope.", "In this method a strain lowers the structure's energy, so it is mechanically unstable, and these results are for it with its symmetry kept.", "The remaining notes are on the crystal's structure and ground state.", "At its size, the gap in r²SCAN is typically 20 to 40% too narrow, by our tests, and can be under half the real one."]}, "run_times": {"this_property": ["r²SCAN relaxation in a fixed cell, 5 runs (12 atoms, 180 k-points): from 7 s to 13 s (both of those: 4 steps) on 16 vCPUs, summing to 45 s.", "r²SCAN single point with band energies, 3 runs (12 atoms, bands at 35 k-points): from 13 s (135 k-points) to 13 s (5×5×5 k-mesh) on 4 vCPUs (AMD EPYC), summing to 39 s.", "Together these used 15 vCPU-minutes."]}}